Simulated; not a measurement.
{"formula": "SrCo2(AsO4)2", "space_group": "R-3", "property": "band gap", "method": {"name": "HSE06, without phonons or spin–orbit coupling", "program": "dft", "known_error": "In our tests on 44 magnetic insulators of 3d metals, HSE06 missed the measured gap, mostly an edge of absorption, by 0.7 eV on average, and was usually too wide."}, "notes": ["The least direct gap is taken within one spin.", "HSE06's band edges were sought on its k-mesh, at points where the ground state's bands lie at or near their edges, and where its own levels pointed to a narrower gap. So a place that symmetry doesn't fix is usually taken from those bands, and is only rough.", "Excitations within a partly filled d shell can absorb light far below this gap.", "Coordinates of k are in the reciprocal axes of the conventional cell.", "The remaining notes are on the crystal's structure and ground state.", "r²SCAN+U can choose the wrong magnetic order, or give one to a crystal that really has none."], "caution": "The crystal's structure or ground state is in some doubt; see the notes after the results.", "structure": {"cell": {"a": 4.996, "c": 22.101}, "sites": [["Sr", "3a", 0, 0, 0], ["Co", "6c", 0, 0, 0.1723], ["As", "6c", 0, 0, 0.4201], ["O", "6c", 0, 0, 0.3452], ["O", "18f", 0.0005, 0.3514, 0.778]], "relaxed_in": "r²SCAN+U (U = 2.3 eV on Co)", "starting_structure": "a calculated one from the Open Quantum Materials Database"}, "values": {"band_gap_eV": 3.75, "gap_type": "between opposite spins", "valence_top_at": "near k = (0.33, 0.33, 0)", "conduction_bottom_at": "Γ", "least_direct_gap_eV": 4.17, "least_direct_gap_at": "Γ", "sizes_of_the_largest_moments_within_atomic_spheres_μB": {"Co": 2.63}}, "ground_state": {"method": "r²SCAN+U", "program": "dft", "energy_above_hull_meV_per_atom": 19, "band_gap_eV": 2.92, "magnetic_order": "ferromagnetic", "kind_of_order_is_decided_in_this_method": false}, "notes_on_the_results": {"notes": ["The valence top is in the minority spin, and the conduction bottom in the other.", "The remaining notes are on the crystal's structure and ground state.", "The crystal lies 19 meV per atom above another structure of this formula, one from the Materials Project in space group P-1.", "The magnetic order is undecided, since the lowest states are too close to rank with confidence.", "The gap depends on the order: in r²SCAN+U and on the same k-points, another state, with opposed spins and no net moment, has a gap that is 0.09 eV wider."]}, "run_times": {"this_property": ["HSE06 single point with band energies (13 atoms, 49 k-points, bands at 6 k-points, spin-polarised): 32 s on 16 vCPUs (AMD EPYC)."]}}